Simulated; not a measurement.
{"fragment": "BH2", "formula": "BH2", "covered_by": "(CH3)3CN*, 5 in the cell, or 3.0 a nm²", "face": "Mo(321)", "about": "Part of a network of reactions for the thermal atomic layer deposition of Mo on itself. The slab was cut from the crystal at rev-vdW-DF2's lattice (a = 3.149 Å), and is 8.2 Å thick, with its lowest 45% of atoms held. It has narrow (110) terraces, between close-packed steps. In rev-vdW-DF2's tests of this slab with Cl, CO and an adatom, a finer k-mesh than the energies' moved an energy of adsorption by up to 0.02 eV (0.9%), a wider cell (where the site was the same) by 0.010 eV (0.5%), and more held layers by 0.007 eV (0.4%), where the percentages are of those energies' mean size.", "method": "Plane-wave PAW DFT in our DFT code. rev-vdW-DF2 made the structures and vibrations, from starts that learned potentials proposed, and r²SCAN+rVV10, optB88-vdW and RPBE are single points on those structures. optB88-vdW is close kin to rev-vdW-DF2, so their agreement shows little. RPBE has no dispersion, so it binds large fragments too weakly, to the slab and to each other. A star marks what is adsorbed. Energies are electronic, with no zero-point energy unless they say so. PET-MAD ran with D3 dispersion. The slab is Mo99, with its lowest 45 atoms held, in a cell of 1.67 nm² by 27.5 Å, with a dipole correction. Its k-mesh is 2×2 shifted for structures and 2×2 shifted for energies, which are extrapolated from a Gaussian smearing of 0.2 eV. Each energy had a search for lower electronic states. rev-vdW-DF2's also tested for a magnet, and the other methods have spin only where it found one. In a bond or a structure the slab's atoms are marked (s) and the layer's (l), and z is from the slab's highest atom under the layer alone. Atoms count as bonded within 1.22 times the sum of their covalent radii plus 0.1 Å, and hollows of different stacking aren't told apart. Wavenumbers are with the slab held still, so by the reduced mass the stretch of a bond to one of its atoms is too low, by up to about half where that atom is much the lighter. The layer is held still too, so the stretch of a heavy atom's bond to one of its light atoms can be several times too low. The layer's copies are spectators, and whatever the equation names is added to them. Every structure has that same count, which stay whole on the slab but are arranged anew, and its energy is taken against the layer alone, as its own search arranged it, which needn't be the lowest way. What is added can squeeze the spectators into the rest of a small cell, which can cost more than on a wide face at this coverage. Only a metal atom that is added, bare or in a complex, may bond to spectators, and not if one of its ligands is their like. Any other bond to one counts as another species, and so as another step. Whether such a layer would form, or last at a process's temperature, isn't tested here.", "the_layer_alone_in_rev-vdW-DF2": {"copies_by_their_bonds": {"N to 3 Mo": 4, "N to 2 Mo": 1}}, "known_errors": ["Against 9 binding energies of H, O and small molecules on Ru, Rh and Ir, derived from measurements, the mean absolute error was 0.33 eV (29% of the mean size) in rev-vdW-DF2, 0.49 (43%) in r²SCAN+rVV10, 0.33 (29%) in optB88-vdW and 0.29 (25%) in RPBE. In rev-vdW-DF2, all of them were too strong. RPBE's error is mostly that of NH₃ and two alkanes, which it binds too weakly or not at all. In rev-vdW-DF2, 7 differences between them of over 0.2 eV (0.61 on average) were 25% off, and 100% had the right sign. So rev-vdW-DF2 missed our pass mark (0.2 eV and 25%, with differences under 50% off and 85% right in sign). Trends between faces are barely tested. No measured case had a halogen, a precursor or a large ligand, or was on Mo or a compound.", "That check is of clean faces. Among spectators only two values were checked, water's binding among O on Ru and CO's barrier to burning among O on Rh (with 0.44 of a layer, against the measured 0.5), and the mean absolute error was 0.18 eV (20% of the mean size) in rev-vdW-DF2, 0.33 (37%) in r²SCAN+rVV10, 0.18 (21%) in optB88-vdW and 0.27 (30%) in RPBE. These are too few for a pass.", "A lower arrangement may exist. A fragment that is no step's reactant has seldom had such a start.", "Of 161 random states and tops on covered faces, a search twice as long from another seed found one lower by over 0.1 eV for 29 (18%), by 1.12 eV at most, and only a higher one for 25. It found one for 1 of the 2 that had none.", "In 14 random cases with no spin in the narrower cells, VASP's r²SCAN+rVV10 gave the saddles' heights over their two ends within 0.008 eV of this program's on average (1.0% of their mean size), and 0.04 eV at worst."], "search": "The learned potential PET-MAD relaxed 65 starts, and then 32 changes to the lowest. Some were set aside, as a spectator broke up (14 starts); it bonded to a spectator (4 starts). Another learned potential relaxed the lowest again. DFT relaxed 4 of the proposed structures.", "reaction": "BH3(g) → BH2* + 0.5 H2(g)", "its_energy_eV": {"covered": {"rev-vdW-DF2": -2.96, "r²SCAN+rVV10": -3.16, "optB88-vdW": -2.76, "RPBE": -2.35, "range": "0.81 eV, 29% of their mean size (0.40 eV without RPBE)", "signs": "agree"}, "clean": {"rev-vdW-DF2": -2.75, "r²SCAN+rVV10": -2.96, "optB88-vdW": -2.54, "RPBE": -2.3}}, "rise_from_the_clean_face_eV": {"rev-vdW-DF2": -0.21, "r²SCAN+rVV10": -0.2, "optB88-vdW": -0.22, "RPBE": -0.05, "range": "0.17 eV, 100% of their mean size (0.02 eV without RPBE)", "signs": "agree"}, "in_rev-vdW-DF2": {"bonded": "B to 4 Mo; H to 1 Mo (×2)", "bonded_on_the_clean_face": "B to 4 Mo; H to 1 Mo (×2)", "bonds_to_the_slab_Å": {"B1–Mo(s)": [2.29, 2.29, 2.33, 2.38], "H2–Mo(s)": [1.95], "H3–Mo(s)": [1.93]}, "own_bonds_Å": {"B1–H2": 1.31, "B1–H3": 1.3}, "bader_charge_e": -0.81, "bader_charges_e": {"B1": 0.23, "H2": -0.52, "H3": -0.52}, "work_function_eV": {"the_layer_alone": 3.49, "with_it": 3.5}, "wavenumbers_cm-1": "265 431 451 471 537 1017 1375 1775 1856", "to_the_nearest_spectators_Å": ["H3–H(l) 2.51", "H3–H(l) 2.89", "H2–H(l) 2.92"], "structure_Å": "B1 0.00 0.00 0.23; H2 0.46 -0.67 1.25; H3 -0.34 1.07 0.88; Mo(s) -0.96 -1.01 -1.64; Mo(s) 1.49 0.36 -1.60; Mo(s) -0.54 1.95 -0.83; Mo(s) 1.42 -1.79 -0.03; H(l) -0.43 2.38 3.01; H(l) -3.01 0.50 1.84; H(l) -0.37 -2.68 3.22"}, "notes": ["Some of the clean face's values are from a cell of another width."], "run_times": ["a search for a fragment's layers with the learned potential PET-MAD (225 atoms): 6,111 s on 16 vCPUs (AMD EPYC).", "anneals by molecular dynamics, and relaxations with a learned potential, and not DFT (169 atoms): 160 s on one shared H100.", "relaxations with a learned potential, and not DFT, 2 runs (169 to 172 atoms): 2 s each on one shared H100.", "rev-vdW-DF2 relaxation of a slab in our DFT code, 9 runs (169 to 172 atoms): 235 to 1,485 s each on 16 vCPUs (AMD EPYC, Intel Xeon).", "rev-vdW-DF2 single point on a slab in our DFT code, with a search for lower electronic states, 5 runs (169 to 172 atoms): 89 to 1,796 s each on 16 vCPUs (AMD EPYC, Intel Xeon).", "a search for a fragment's poses with the learned potential PET-MAD (102 atoms): 211 s on 16 vCPUs (Intel Xeon).", "a search for a fragment's poses among spectators with the learned potential PET-MAD (172 atoms): 979 s on 16 vCPUs (Intel Xeon).", "r²SCAN+rVV10 single point on a slab in our DFT code, with a search for lower electronic states, 3 runs (169 to 172 atoms): 436 to 673 s each on 16 vCPUs (Intel Xeon).", "optB88-vdW single point on a slab in our DFT code, with a search for lower electronic states, 3 runs (169 to 172 atoms): 99 to 103 s each on 16 vCPUs (AMD EPYC).", "RPBE single point on a slab in our DFT code, with a search for lower electronic states, 3 runs (169 to 172 atoms): 61 to 87 s each on 16 vCPUs (AMD EPYC, Intel Xeon).", "rev-vdW-DF2 force constants of an adsorbate by finite differences in our DFT code (172 atoms): 1,221 s on 16 vCPUs (AMD EPYC)."]}